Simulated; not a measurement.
{"formula": "BaNdInO4", "space_group": "P2_1/c", "property": "electric field gradients and quadrupole couplings", "method": {"name": "r²SCAN", "program": "our DFT code", "known_error": "In our tests on 74 crystals, 83 quadrupole couplings of various elements lay typically 10% from the measured ones, and within 25% four times in five, though small ones can be far off."}, "notes": ["The gradients are for atoms at rest. Vzz is the tensor's principal value of largest size. A coupling is the size of eQVzz/h, for the isotope's tabulated quadrupole moment Q (Stone, IAEA, INDC(NDS)-0833, 2021). A site's number counts its element's sites in the structure's order.", "Spin–orbit coupling is left out, which can move the gradients at and beside In. In our tests it moved some heavy elements' by next to nothing, and Bi's in Bi₂Se₃ by over half.", "Any hyperfine field from the 4f moments of Nd is left out.", "The remaining notes are on the crystal's structure and ground state.", "Nd is calculated as trivalent, with its 4f electrons held in the core, so their moment and levels are left out. Its PAW file is pslibrary's, regenerated with an added f projector that was set by agreement with VASP.", "The gap in r²SCAN is usually too narrow, but the 4f levels that are left out, above all Pr's and Tb's, can really lie inside a wide gap, and make the real one narrower still."], "caution": "Some of these results are doubtful; see the notes after them.", "values": {"sites": {"Ba": {"Vzz_1e21_V_per_m2": 10.4, "asymmetry": 0.57, "isotope": "137Ba", "quadrupole_coupling_size_MHz": 59.2, "highest_NQR_line_MHz": 31.2}, "Nd": {"Vzz_1e21_V_per_m2": null}, "In": {"Vzz_1e21_V_per_m2": -6.12, "asymmetry": 0.86, "Vzz_axis": "towards a neighbouring O", "isotope": "115In", "quadrupole_coupling_size_MHz": 114, "highest_NQR_line_MHz": 17.8}, "O1": {"Vzz_1e21_V_per_m2": 7.12, "asymmetry": 0.06, "isotope": "17O", "quadrupole_coupling_size_MHz": 4.41, "highest_NQR_line_MHz": 1.32}, "O2": {"Vzz_1e21_V_per_m2": 6.59, "asymmetry": 0.01, "isotope": "17O", "quadrupole_coupling_size_MHz": 4.08, "highest_NQR_line_MHz": 1.22}, "O3": {"Vzz_1e21_V_per_m2": -1.72, "asymmetry": 0.98, "isotope": "17O", "quadrupole_coupling_size_MHz": 1.07, "highest_NQR_line_MHz": 0.283}, "O4": {"Vzz_1e21_V_per_m2": 2.05, "asymmetry": 0.65, "isotope": "17O", "quadrupole_coupling_size_MHz": 1.27, "highest_NQR_line_MHz": 0.356}}}, "structure": {"cell": {"a": 9.132, "b": 6.081, "c": 8.291, "beta": 103.38}, "sites": [["Ba", "4e", 0.1465, 0.2486, 0.0288], ["Nd", "4e", 0.4525, 0.7475, 0.6068], ["In", "4e", 0.1678, 0.7443, 0.2938], ["O", "4e", 0.0141, 0.0137, 0.2273], ["O", "4e", 0.1819, 0.6928, 0.0475], ["O", "4e", 0.3492, 0.0075, 0.8753], ["O", "4e", 0.3865, 0.5471, 0.831]], "relaxed_in": "r²SCAN", "starting_structure": "a measured one from the Crystallography Open Database"}, "ground_state": {"method": "r²SCAN", "program": "our DFT code", "energy_above_hull_meV_per_atom": 0, "magnetic_order_without_4f_moments": "none"}, "notes_on_the_results": {"notes": ["In 10²¹ V/m², Vzz comes out as +13.3 (asymmetry 0.68) at Nd. That isn't given as a value, since the 4f electrons are frozen as a round shell, which leaves out their own gradient.", "By Löwdin's projections, In's p orbital along the axis of Vzz holds 0.43 electrons, and the two across it 0.43 each on average. These counts move charge from anions to cations, so they compare only between sites with like neighbours, and to about 0.03 electron. In our tests an imbalance of under 0.2 electron followed the gradient poorly.", "Where the asymmetry is near 1, Vzz's sign and axis say little."]}, "run_times": {"this_property": ["Our DFT code, r²SCAN single point with electric field gradients (28 atoms, 90 k-points): 18 s on 16 vCPUs (AMD EPYC).", "Our DFT code, r²SCAN single point (28 atoms, 90 k-points): 25 s on 16 vCPUs (AMD EPYC).", "Together these used 11 vCPU-minutes."]}}